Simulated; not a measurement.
{"formula": "Cd2TeSe", "space_group": "P-4m2", "property": "point defect", "of": {"defect": "Te on Cd's site"}, "method": {"name": "DD-RSH-CAM supercell at one k-point, with the atoms held where r²SCAN+rVV10 left them after a search in PBEsol, and corrected for its size", "program": "VASP 6.6.1, with our DFT code for the band gap and the permittivities, and pydefect 0.10.1 for the correction", "known_error": "This sort of defect wasn't checked systematically, but donors' levels deeper than 0.1 eV were 0.4 eV from measured ones on average, and anion vacancies' 0.2 eV."}, "notes": ["Charges from +4 to 0 were calculated, in a supercell of 48 atoms whose images lie 11.8 Å apart. There, at one mean-value k-point, away from Γ, VASP relaxed 19 defect structures with PBEsol, and then, with r²SCAN+rVV10, the best at each charge that the defect held. A relaxation stops, often at its first step in the second functional, once it is predicted to gain under 4 meV more in the first or 8 meV in the second, and that gain is counted. One that runs out of steps may have up to 50 meV left. The size correction (after Kumagai and Oba) uses a static permittivity of 10.3 to 10.4 by axis.", "Only the nearest neighbours are listed, so longer bonds may be left out.", "The remaining notes are on the crystal's structure and ground state.", "Without spin–orbit coupling, a narrow gap in r²SCAN+rVV10 of a compound of Sb, Te, Hg or Tl can be too wide as well as too narrow.", "With spin–orbit coupling a gap in r²SCAN+rVV10 is usually too narrow, so it needn't be nearer the real one than the gap without."], "caution": "Some of these results are doubtful; see the notes after them.", "structure": {"cell": {"a": 4.47, "c": 6.284}, "sites": [["Cd", "2g", 0, 0.5, 0.2679], ["Te", "1a", 0, 0, 0], ["Se", "1c", 0.5, 0.5, 0.5]], "relaxed_in": "r²SCAN+rVV10", "starting_structure": "a calculated one from the Materials Project"}, "values": {"host_band_gap_eV": 1.76, "stable_charges": [2, 1, 0], "further_charges_may_be_stable": true, "transition_levels": [{"charges": "+2/+1", "above_valence_band_eV": 0.36, "below_conduction_band_eV": 1.4}, {"charges": "+1/0", "above_valence_band_eV": 0.71, "below_conduction_band_eV": 1.05}]}, "ground_state": {"method": "r²SCAN+rVV10", "program": "our DFT code", "energy_above_hull_meV_per_atom": 15, "magnetic_order": "none"}, "notes_on_the_results": {"notes": ["VASP then ran DD-RSH-CAM on three of the defect's structures and on the perfect cell, with the atoms held. Those are the states that were stable in r²SCAN or might become so, and the hybrid hasn't tested any other charge. The valence-band top is the perfect cell's highest level, moved by r²SCAN's step from its k-point to the true top, and the gap of 1.8 eV is DD-RSH-CAM's by our DFT code. These values leave out spin–orbit coupling, which narrows the ground state's gap by 0.22 eV. DD-RSH-CAM's share of exact exchange falls from 100% at short range to 14% at long range, which is the inverse of the crystal's electronic permittivity, and is half way between at 0.4 Å.", "As the Fermi level rises through the gap, the defect's charge goes from +2 to +1, then 0. (+2/+1) lies 0.36 eV above the valence-band top and 1.40 eV below the conduction-band bottom. (+1/0) lies 0.71 eV above the valence-band top and 1.05 eV below the conduction-band bottom. No negative state was found to be stable in the gap.", "Counting from the valence-band top, the study from r²SCAN+rVV10's energies, in HSE06's gap of 1.4 eV, has (+2/+1) at 0.14 eV; (+1/0) at 0.49 eV. That puts (+2/+1) 1.21 eV and (+1/0) 0.86 eV below HSE06's conduction-band bottom.", "At a charge of +2, it has 2 Se at 2.81 Å and 2 Te at 2.87 Å, where Cd had 2 Se at 2.67 Å and 2 Te at 2.80 Å. At a charge of +1, with one unpaired electron and 88% of the atoms' spin on two Te, it has 2 Se at 2.78 Å and 2 Te at 2.85 to 3.29 Å, where Cd had 2 Se at 2.67 Å and 2 Te at 2.80 Å, and lies 0.6 Å off the site. At a charge of 0, it has 1 Se at 2.78 Å and 2 Te at 2.89 Å, where Cd had 2 Se at 2.67 Å and 2 Te at 2.80 Å (of which 1 Se is now 3.64 Å away), and lies 1.0 Å off the site.", "No run was made at a negative charge, since the search stops where PBEsol shows no level of the defect's own for more electrons, so such a state isn't ruled out."]}, "run_times": {"this_property": ["Our DFT code, r²SCAN DFPT permittivity and Born charges with their ground state (4 atoms, 245 k-points, 1,296-point k-mesh for the density and further k-points of its own for the field's response): 49 s on 4 vCPUs (Intel Xeon 6975P-C).", "Our DFT code, RPA@r²SCAN dielectric matrix at one q-point with its ground state (4 atoms, 4 k-points, 1,127 empty bands, 150 eV screening cutoff): 8 s on 16 vCPUs (AMD EPYC).", "Our DFT code, DD-RSH-CAM single point (4 atoms, 108 k-points): 25 s on 16 vCPUs (AMD EPYC).", "Our DFT code, r²SCAN single point, 2 runs (4 atoms): 7 s (72 k-points) and 9 s (294 k-points) on 4 vCPUs (AMD EPYC).", "Our DFT code, r²SCAN single point with band energies, 3 runs (4 atoms, 245 k-points): from 7 s (bands at 3 k-points) to 16 s (bands at 100 k-points) on 4 vCPUs (AMD EPYC), summing to 33 s.", "Our DFT code, HSE06 single point (4 atoms, 108 k-points): 19 s on 16 vCPUs (AMD EPYC).", "Our DFT code, r²SCAN DFPT Γ-point phonons, permittivity and Born charges with their ground state (4 atoms, 245 k-points, 1,296-point k-mesh for the density and further k-points of its own for the field's response): 25 s on 16 vCPUs (AMD EPYC).", "pydefect, finite-size charge corrections, 18 runs: 2 to 3 s each on 4 vCPUs (AMD EPYC), summing to 37 s.", "Its runs, timed or not, include those on the perfect crystal, and the semilocal search for the defect's structures."]}}